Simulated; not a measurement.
{"formula": "CaCo2As2", "space_group": "I4/mmm", "property": "phonon-limited electrical resistivity", "method": {"name": "Harmonic phonons and their coupling to each spin's electrons by linear response in PBEsol, without spin–orbit coupling, and then the Boltzmann equation with the spins held in the ground state's order, whose result our own script scales to the converged plasma energies", "program": "dft", "known_error": "It leaves out magnons and disorder of the spins, and in our tests it gave 0.24 to 0.79 times the measured resistivities of seven magnets that are ordered at 300 K, and Fe's current a polarisation of 21%, against 77% measured in a film (arXiv:2412.20531)."}, "notes": ["The mesh of phonons stands for a supercell 11 Å wide.", "The resistivity that is given without an axis is the inverse of the conductivity's mean over directions, any mean free path is a mean too, and each plasma energy a root mean square.", "Magnons and disorder of the spins are left out. They add to the resistivity and mix the two spins' currents, the more so the nearer the ordering temperature is, which isn't calculated here.", "A magnet's phonons are interpolated plainly, with no correction from the mesh for the Fermi surface, which can put λ a fifth or more off.", "These numbers are for spins that are held in order, which can itself make directions differ. If the real crystal orders only below 300 K, or not at all, then at 300 K its current isn't polarised, and any disordered moments may scatter more than the phonons do.", "It's in PBEsol since we don't run r²SCAN's linear response on magnets.", "The remaining notes are on the crystal's structure and ground state.", "r²SCAN puts the magnetic metals Cr, Fe and Co too low in energy beside many of their compounds, so one that has been made can seem unstable, most of all where that element is among its competing phases.", "r²SCAN can give a metal moments that are too large, or that the real one lacks, and can choose the wrong order."], "caution": "Some of these results are doubtful; see the notes after them.", "values": {"resistivity_300K_microohm_cm": 24, "resistivity_by_axis_300K_microohm_cm": {"a": 31, "c": 17}, "current_weighted_mean_free_path_300K_nm": 6.5, "currents_spin_polarisation_towards_the_majority_percent": -6, "largest_size_of_that_polarisation_along_any_direction_percent": 12, "carriers_by_spin": {"majority": {"plasma_energy_eV": 3.1, "states_at_fermi_level_per_eV_per_atom": 0.33, "electron_phonon_coupling_lambda": 0.42, "transport_electron_phonon_coupling": 0.45}, "minority": {"plasma_energy_eV": 2.5, "states_at_fermi_level_per_eV_per_atom": 0.21, "electron_phonon_coupling_lambda": 0.24, "transport_electron_phonon_coupling": 0.25}}}, "structure": {"cell": {"a": 4.005, "c": 10.099}, "sites": [["Ca", "2a", 0, 0, 0], ["Co", "4d", 0, 0.5, 0.25], ["As", "4e", 0, 0, 0.3638]], "relaxed_in": "r²SCAN", "starting_structure": "a calculated one from the Materials Project"}, "ground_state": {"method": "r²SCAN", "program": "dft", "energy_above_hull_meV_per_atom": 1, "magnetic_order": "ferromagnetic"}, "notes_on_the_results": {"notes": ["The values aren't for the structure given, but for the one to which it relaxes again in PBEsol, where its volume is 3.0% smaller. The moments within its atoms' spheres are 30% below the ground state's, and its net moment is 1.21 μB per formula unit, against the ground state's 1.66.", "The current is shared between the spins by Ziman's formula, as if only phonons scattered, and no collision flipped a spin. Its polarisation is then −6% in the mean over directions, and runs from −12% to −1% with the direction.", "Any mean free path isn't scaled to the converged plasma energies, and its convergence wasn't checked. With an eighth of the points on the mesh for the Fermi surface, the resistivity differs by up to 2%. For any spin that carries much of the current, the full mesh's density of states is within 3% of the converged one. The phonons' own mesh wasn't refined. At q = (0.5, 0, 0.5) in the reciprocal axes of the cell that is given, where a distortion would double the primitive cell, the phonons are merely interpolated, so an instability there could be missed."]}, "run_times": {"this_property": ["PBEsol single point, 2 runs (5 atoms, spin-polarised): 5 s (128 k-points) and 10 s (1,125 k-points) on 4 vCPUs (AMD EPYC).", "PBEsol relaxation (5 atoms, 512 k-points, spin-polarised, 6 steps): 13 s on 4 vCPUs (AMD EPYC).", "PBEsol DFPT electron–phonon coupling with its ground state and Boltzmann resistivity (5 atoms, 432 k-points, 16-point q-mesh, 8,192-point fine k- and q-mesh, spin-polarised): 6.5 min on 60 vCPUs (Intel Xeon).", "Together these used 6.5 vCPU-hours."]}}